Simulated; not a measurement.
{"material": "amorphous In₈₄Sn₉Zn₇ oxide", "family": "amorphous oxide semiconductors", "design": {"base": "In", "second": "Sn", "second_percent": 9, "third": "Zn", "third_percent": 7, "fourth": null, "fourth_percent": 0}, "nominal_atomic_percent": {"In": 33.47, "O": 60.16, "Sn": 3.59, "Zn": 2.79}, "method": "One cell of this glass, which learned potentials quenched from the melt and DFT then relaxed. One cell's values scatter about the glass's. Springs kept the hot anions from pairing. So fast a quench leaves more disorder than a real glass has, and the composition may really crystallise or unmix. VASP then calculated the cells in r²SCAN+rVV10 at one k-point, without spin. A cell counts as relaxed if no force is over 0.15 eV/Å. A learned potential proposes how the ions follow a strain or a field, and directions in which it slides are pinned. That can leave one cell's modulus a fifth too high. The moduli are Voigt's averages, an upper bound. Neighbours are counted within 1.32 times the cation's usual distance to its three nearest anions, and their means are over the cations. The mean bond length averages each kind of bond's median. The formation energy is from the elements' crystals and molecules, whose runs had their own cutoff and k-meshes, with no correction. The electrons' responses are plain r²SCAN's. ε∞ is from our DFT code, by perturbation theory on a 3×3×3 mesh, with the cells as VASP had relaxed them. The ions' part of κ is VASP's, with Born charges from a finite field at one k-point. The spectrum is VASP's, of independent electrons on a 3×3×3 mesh, with the empty bands raised by HSE06's shift. Tauc's line is fitted where α is 30,000 to 200,000 per cm, and no gap is given where it ends well below the cells' lowest transitions. The index is at 633 nm, from our DFT code's ε∞, with that spectrum's dispersion.", "check_against_measurements": {"summary": "Against measurements on dense films and bulk glasses of oxides and oxynitrides, this method's mean error, and its root-mean-square error in a change, were: density 1% low and 5% (45 cases); Young's modulus 18% low and 21% (29 cases); index 1% high and 3% (34 cases); dielectric constant κ 3% low and 37% (76 cases); Tauc gap 13% low and 23% (31 cases, and 1 with no value). Over amorphous materials of all sorts, they were 1% high and 2% for 50 bond lengths, and 1% high and 13% for 53 coordination numbers. No formation energy or thermal conductivity was compared. Those cases had ε∞ from VASP's finite field at one k-point, so the index and κ with our DFT code's ε∞ haven't been compared with measurements.", "properties": {"density": {"bar": "met", "least_change_taken_as_resolved": "12%"}, "Young's modulus": {"bar": "missed, with an error in a change of 21% (23% among films), against a bar of 11% and 64% for predicting no change", "least_change_taken_as_resolved": "26%"}, "refractive index": {"bar": "missed, with an error in a change of 4.1% among films, against a bar of 3.5% and 19% for predicting no change", "least_change_taken_as_resolved": "7%"}, "dielectric constant κ": {"bar": "missed, with an error in a change of 37% (45% among films), against a bar of 15% and 90% for predicting no change", "least_change_taken_as_resolved": "57%"}, "mean bond length": {"bar": "missed, with an error in a change of 2.7% among films, against a bar of 2% and 22% for predicting no change", "least_change_taken_as_resolved": "4%"}, "mean coordination number": {"bar": "missed, with an error in a change of 13% (15% among films), against a bar of 10% and 69% for predicting no change", "least_change_taken_as_resolved": "17%"}}}, "atoms_in_the_cell": {"In": 34, "O": 60, "Sn": 3, "Zn": 3}, "density_g_per_cm3": 6.766, "youngs_modulus_gpa": 112.709, "mean_coordination": 5.5, "mean_bond_length_angstrom": 2.145, "formation_energy_ev_per_atom": -1.756, "static_dielectric_constant": 15.595, "refractive_index": 2.225, "bulk_modulus_gpa": 113.823, "shear_modulus_gpa": 42.214, "electronic_dielectric_constant": 4.565, "hse06_gap_between_levels_at_gamma_ev": 1.846, "failures": [], "structure_from_the_learned_potential": {"cubic_cell_side_angstrom": 11.02, "positions_angstrom": {"In": [[2.331, 9.26, 3.41], [8.085, 3.101, 6.549], [2.604, 5.464, 8.148], [9.492, 8.86, 4.652], [4.957, 0.167, 7.627], [4.549, 3.838, 5.594], [10.585, 8.815, 1.525], [4.519, 6.603, 3.55], [10.353, 7.524, 7.451], [5.754, 1.158, 10.672], [6.491, 8.246, 6.637], [2.683, 3.739, 2.883], [7.606, 5.842, 4.994], [9.94, 4.423, 2.868], [7.584, 6.439, 1.563], [8.222, 0.068, 1.976], [0.551, 3.319, 5.457], [7.157, 0.455, 5.294], [1.757, 9.476, 9.483], [4.874, 9.471, 1.145], [7.625, 9.1, 10.215], [1.404, 6.345, 4.711], [7.681, 5.994, 8.775], [6.501, 3.171, 2.835], [2.69, 9.062, 6.608], [10.67, 0.148, 6.89], [2.39, 0.61, 1.07], [4.988, 4.895, 0.439], [2.496, 1.845, 8.196], [2.324, 6.969, 0.881], [0.006, 1.0, 3.362], [8.188, 3.584, 10.708], [10.808, 3.915, 8.396], [4.485, 7.723, 9.199]], "O": [[3.853, 8.121, 2.328], [3.617, 10.94, 2.763], [4.525, 2.667, 3.728], [2.65, 7.607, 8.145], [3.399, 5.092, 4.412], [0.935, 10.453, 2.201], [9.363, 5.0, 9.682], [4.735, 9.051, 7.356], [4.031, 0.037, 0.014], [10.483, 2.762, 10.212], [0.403, 6.08, 8.571], [0.823, 4.714, 3.556], [3.35, 8.556, 10.734], [1.09, 7.68, 2.628], [9.435, 7.076, 0.932], [9.172, 7.706, 9.218], [7.944, 1.608, 10.281], [9.827, 4.188, 6.591], [3.818, 5.857, 10.002], [2.095, 2.627, 1.239], [6.014, 5.389, 2.535], [4.537, 4.783, 7.42], [2.298, 10.5, 5.159], [8.813, 1.167, 6.435], [9.669, 0.087, 8.73], [6.436, 1.697, 7.085], [3.423, 5.388, 1.742], [6.556, 10.692, 0.912], [6.447, 8.021, 0.618], [0.804, 5.434, 0.431], [6.508, 10.596, 9.075], [7.863, 9.53, 5.785], [1.081, 0.273, 10.394], [10.047, 2.72, 4.118], [4.526, 1.906, 9.039], [7.309, 3.962, 8.352], [6.499, 7.708, 8.767], [8.188, 6.756, 6.785], [8.935, 9.288, 2.778], [9.259, 10.039, 0.212], [3.562, 2.087, 6.32], [2.872, 7.784, 4.915], [7.33, 1.301, 3.418], [8.306, 3.981, 1.747], [0.575, 9.305, 7.576], [5.962, 7.073, 4.989], [1.804, 2.054, 4.071], [8.839, 6.166, 3.438], [2.859, 10.781, 8.108], [6.776, 3.915, 5.047], [10.535, 10.648, 4.869], [5.14, 10.955, 5.416], [1.519, 4.947, 6.357], [0.621, 2.003, 7.178], [0.702, 8.163, 10.803], [5.759, 2.963, 0.807], [6.923, 5.371, 10.743], [10.748, 7.458, 5.44], [9.896, 1.272, 1.546], [1.852, 3.655, 9.06]], "Sn": [[3.577, 0.945, 4.562], [10.114, 0.793, 10.549], [10.519, 6.534, 10.374]], "Zn": [[5.507, 3.32, 8.252], [1.162, 3.607, 10.952], [7.897, 0.795, 8.36]]}}, "structure_relaxed_by_dft": {"cubic_cell_side_angstrom": 10.995, "positions_angstrom": {"In": [[2.317, 9.236, 3.404], [8.071, 3.096, 6.539], [2.594, 5.455, 8.132], [9.475, 8.822, 4.634], [4.941, 0.165, 7.618], [4.548, 3.829, 5.584], [10.553, 8.795, 1.528], [4.522, 6.598, 3.556], [10.331, 7.504, 7.433], [5.744, 1.146, 10.65], [6.481, 8.235, 6.623], [2.684, 3.725, 2.879], [7.631, 5.823, 4.989], [9.947, 4.431, 2.817], [7.562, 6.431, 1.564], [8.202, 0.073, 1.971], [0.539, 3.321, 5.437], [7.152, 0.449, 5.281], [1.743, 9.451, 9.461], [4.855, 9.444, 1.138], [7.624, 9.061, 10.182], [1.406, 6.335, 4.689], [7.669, 5.98, 8.754], [6.497, 3.172, 2.827], [2.681, 9.037, 6.593], [10.649, 0.143, 6.865], [2.38, 0.598, 1.062], [4.974, 4.881, 0.427], [2.481, 1.843, 8.188], [2.317, 6.942, 0.878], [0.002, 1.009, 3.348], [8.16, 3.573, 10.677], [10.78, 3.91, 8.369], [4.476, 7.707, 9.185]], "O": [[3.833, 8.09, 2.316], [3.606, 10.905, 2.753], [4.524, 2.653, 3.712], [2.631, 7.595, 8.138], [3.402, 5.081, 4.404], [0.922, 10.419, 2.189], [9.342, 4.991, 9.664], [4.72, 9.025, 7.333], [4.014, 0.034, 10.992], [10.45, 2.747, 10.167], [0.409, 6.071, 8.56], [0.834, 4.702, 3.542], [3.337, 8.541, 10.713], [1.071, 7.647, 2.645], [9.4, 7.077, 0.925], [9.154, 7.702, 9.199], [7.921, 1.59, 10.259], [9.797, 4.208, 6.563], [3.789, 5.848, 9.987], [2.061, 2.608, 1.253], [5.994, 5.37, 2.525], [4.536, 4.788, 7.409], [2.287, 10.478, 5.151], [8.805, 1.173, 6.412], [9.647, 0.064, 8.704], [6.413, 1.697, 7.081], [3.407, 5.356, 1.726], [6.514, 10.683, 0.953], [6.425, 8.008, 0.616], [0.762, 5.409, 0.476], [6.494, 10.555, 9.066], [7.874, 9.514, 5.8], [1.074, 0.275, 10.358], [10.014, 2.734, 4.093], [4.505, 1.909, 9.04], [7.308, 3.945, 8.345], [6.48, 7.677, 8.743], [8.186, 6.75, 6.772], [8.885, 9.26, 2.774], [9.235, 10.012, 0.217], [3.562, 2.079, 6.316], [2.888, 7.763, 4.908], [7.324, 1.313, 3.416], [8.296, 3.985, 1.733], [0.567, 9.28, 7.55], [5.998, 7.085, 4.946], [1.8, 2.045, 4.067], [8.836, 6.165, 3.417], [2.843, 10.757, 8.088], [6.763, 3.912, 5.039], [10.509, 10.618, 4.84], [5.139, 10.921, 5.398], [1.519, 4.94, 6.347], [0.611, 2.008, 7.16], [0.704, 8.138, 10.791], [5.755, 2.955, 0.798], [6.9, 5.371, 10.715], [10.729, 7.423, 5.425], [9.876, 1.28, 1.536], [1.849, 3.653, 9.049]], "Sn": [[3.574, 0.939, 4.552], [10.083, 0.785, 10.518], [10.492, 6.52, 10.357]], "Zn": [[5.499, 3.311, 8.245], [1.144, 3.595, 10.933], [7.877, 0.787, 8.329]]}}, "run_times": ["r²SCAN response to a field in our DFT code, 4 runs (100 to 103 atoms): 29 to 37 s each on one H100."]}